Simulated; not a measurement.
{"formula": "Rb6MgS4", "space_group": "P6_3mc", "property": "Bader charges", "method": {"name": "r²SCAN+rVV10, with Bader's analysis of the density", "program": "our DFT code", "known_error": "In our tests on over 100 crystals, our DFT code's and VASP's mean charges of an element differed by 0.01 e in the median, and by about 0.3 e at most, in perchlorates, where our DFT code's match a calculation with all the electrons."}, "notes": ["A Bader charge is not an oxidation state: in a salt it's usually smaller, and in an alloy it also counts how the atoms share the space.", "Our own script averages the atoms' charges, and gives any maximum of the density on a bond between two like atoms of a non-metal or metalloid to those atoms.", "The remaining notes are on the crystal's structure and ground state.", "The gap in r²SCAN+rVV10 is typically 20 to 30% too narrow, by our tests."], "values": {"mean_charges_e": {"Rb": 0.77, "Mg": 1.65, "S": -1.58}, "mean_basin_volumes_Å3": {"Rb": 28.9, "Mg": 6.4, "S": 41.5}}, "structure": {"cell": {"a": 10.242, "c": 7.921}, "sites": [["Rb", "6c", 0.1465, 0.8535, 0], ["Rb", "6c", 0.4709, 0.5291, 0.3157], ["Mg", "2b", "1/3", "2/3", 0.7029], ["S", "2b", "1/3", "2/3", 0.0181], ["S", "6c", 0.1989, 0.8011, 0.6056]], "relaxed_in": "r²SCAN+rVV10", "starting_structure": "a calculated one from the Alexandria database"}, "ground_state": {"method": "r²SCAN+rVV10", "program": "our DFT code", "energy_above_hull_meV_per_atom": 0, "magnetic_order": "none"}, "notes_on_the_results": {"notes": ["The basins leave out 4% of the cell, where the density is under 0.001 electrons per bohr³."]}, "run_times": {"this_property": ["Our DFT code, r²SCAN+rVV10 single point with Bader charges (22 atoms, 80 k-points): 18 s on 16 vCPUs (AMD EPYC)."]}}